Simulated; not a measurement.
{"formula": "Mg2Sc3CrS8", "space_group": "R-3m", "property": "lattice thermal conductivity", "of": {"temperature_K": 600}, "method": {"name": "the phonons' Boltzmann equation with three-phonon, four-phonon and isotope scattering but none by spins, and wave-like tunnelling between branches, on forces from r²SCAN", "program": "The DFT code, phono3py 4.13 and FourPhonon 1.3, with our own scripts for the force constants", "known_error": "In our test of r²SCAN near 300 K on 44 crystals that are bonded in three dimensions, it lay typically 13% above single crystals' measured values and 50% above polycrystals', and one in ten was off by a factor of 2. None of those was a metal or a magnet, or held hydrogen."}, "notes": ["The crystal is taken as perfectly ordered, and any mixing of its elements on one kind of site, as in a solid solution, would usually lower the conductivity, and greatly if their masses differ widely.", "The conductivity is a mean over directions, for the perfect lattice as it is at 0 K, whether or not that survives to this temperature.", "The force constants were fitted to the forces in 46 randomly displaced supercells, with Born charges found by perturbation theory with PBEsol+U, on the crystal as relaxed in that, with a U of 2.8 eV on Cr.", "The forces are those of the antiferromagnetic state that was calculated, at 0 K. Heat that the spins carry is left out, and so is their scattering of phonons. That scattering would lower the lattice's part, above all where the spins are disordered. In our test at 300 K, MnF₂, MnO and MnTe, and NiO and Fe₂O₃ with a U, came out at 0.7 to 1.4 times their measured conductivities, but Cr₂O₃ at 3.4 times.", "The strongest bonds set the cubic forces' share, which says little of a loosely held atom.", "The carriers' medians are weighted by the heat that each mode carries, and that of the free path needn't be the product of the other two. These medians follow whichever modes still carry the heat, so more scattering can raise them.", "Branches are counted from the lowest at each wavevector.", "The phonons' mesh has 729 wavevectors, and a listed mode's share of the heat is that of all its equivalent wavevectors together. The modes nearest Γ also stand for the longer waves that the mesh misses, so their shares, and those of the lowest frequencies, depend on the mesh.", "Tunnelling between branches is in the conductivity, and is left out of the shares of the heat and of the medians.", "An element's sites are numbered in the order in which the structure lists them.", "The heat capacity and the diffusivity too are the vibrations' alone.", "Wavevectors q are in the reciprocal axes of the conventional cell.", "The remaining notes are on the crystal's structure and ground state.", "r²SCAN can choose the wrong magnetic order, or give one to a crystal that really has none."], "caution": "The crystal's structure or ground state is in some doubt; see the notes after the results.", "values": {"conductivity_W_per_m_K": 5.4, "conductivity_by_axis_W_per_m_K": {"a": 5.4, "b": 5.4, "c": 5.4}, "isotopically_pure_conductivity_W_per_m_K": 5.4, "conductivity_in_100_nm_grains_W_per_m_K": 3.3, "frequency_below_which_heat_is_carried_in_100_nm_grains_cm-1": {"50%": 71, "90%": 195}, "percent_of_heat_by_the_lowest_three_branches_in_100_nm_grains": 71, "lattice_thermal_diffusivity_mm2_per_s": 2.8, "isochoric_heat_capacity_MJ_per_m3_K": 1.92, "heat_carriers": {"median_free_path_nm": 57, "median_speed_km_per_s": 3.3, "median_lifetime_ps": 14, "percent_of_heat_capacity_that_carries_half_the_heat": 0.62}, "frequency_below_which_heat_is_carried_cm-1": {"50%": 54, "90%": 146}, "percent_of_heat_by_frequency_cm-1": {"0 to 25": 11, "25 to 50": 33, "50 to 75": 27, "75 to 100": 11, "100 to 125": 4, "125 to 150": 4, "150 to 175": 3, "175 to 200": 1, "200 to 225": 1, "over 225": 5}, "percent_of_heat_by_branch": {"1": 23, "2": 37, "3": 22, "4": 1, "5": 1, "6": 3, "7 to 42": 13}, "modes_that_carry_the_most_heat": [{"branch": 3, "at": "q = (1/9, 0, 0)", "equivalent_wavevectors": 6, "frequency_cm-1": 38, "speed_km_per_s": 6.7, "lifetime_ps": 39, "percent_of_heat": 6.9}, {"branch": 2, "at": "q = (1/9, 0, 0)", "equivalent_wavevectors": 6, "frequency_cm-1": 19, "speed_km_per_s": 3.5, "lifetime_ps": 100, "percent_of_heat": 4.8}, {"branch": 2, "at": "q = (1/9, 0, 1/3)", "equivalent_wavevectors": 6, "frequency_cm-1": 31, "speed_km_per_s": 3.8, "lifetime_ps": 60, "percent_of_heat": 3.2}, {"branch": 1, "at": "q = (0, 1/9, 1/3)", "equivalent_wavevectors": 6, "frequency_cm-1": 30, "speed_km_per_s": 3.8, "lifetime_ps": 56, "percent_of_heat": 3.0}, {"branch": 2, "at": "q = (0, 1/9, 1/3)", "equivalent_wavevectors": 6, "frequency_cm-1": 30, "speed_km_per_s": 3.5, "lifetime_ps": 64, "percent_of_heat": 2.9}, {"branch": 1, "at": "q = (1/9, 0, 0)", "equivalent_wavevectors": 6, "frequency_cm-1": 17, "speed_km_per_s": 3.0, "lifetime_ps": 79, "percent_of_heat": 2.9}, {"branch": 3, "at": "q = (1/9, 0, 1/3)", "equivalent_wavevectors": 6, "frequency_cm-1": 55, "speed_km_per_s": 6.3, "lifetime_ps": 17, "percent_of_heat": 2.5}, {"branch": 3, "at": "q = (0, 0, 1/3)", "equivalent_wavevectors": 2, "frequency_cm-1": 41, "speed_km_per_s": 6.7, "lifetime_ps": 32, "percent_of_heat": 2.3}], "heat_capacity_weighted_anharmonic_linewidth_percent_of_frequency": 2.3, "cubic_forces_at_classical_thermal_displacements_percent_of_harmonic": 26, "four_phonon_percent_of_heat_carrying_phonons_scattering": 11, "tunnelling_percent_of_conductivity": 8}, "structure": {"cell": {"a": 7.471, "c": 18.196}, "sites": [["Mg", "6c", 0, 0, 0.3743], ["Sc", "9d", 0.5, 0, 0.5], ["Cr", "3a", 0, 0, 0], ["S", "6c", 0, 0, 0.242], ["S", "18h", 0.1523, 0.8477, 0.0817]], "relaxed_in": "r²SCAN", "starting_structure": "a calculated one from the Materials Project"}, "ground_state": {"method": "r²SCAN", "program": "dft", "energy_above_hull_meV_per_atom": 21, "magnetic_order": "antiferromagnetic"}, "notes_on_the_results": {"notes": ["The conductivity would be 12% higher without four-phonon scattering, and unchanged in the relaxation-time approximation.", "Our own correction for the longest sound waves, which phono3py's mesh samples poorly, gives 13% of the conductivity.", "The grains' walls are taken to scatter every phonon. The conductivity in grains includes 0.41 W/(m K) of tunnelling, which was calculated again with the walls' scattering added to the modes' widths.", "Tunnelling isn't calculated again for the mean values without four-phonon scattering and with one isotope of each element, but is held at 0.42 W/(m K).", "By the fitted force constants, the lowest optical mode at Γ is 100 cm⁻¹, moving the atoms mostly perpendicular to c, with 63% of its kinetic energy on Sc and 37% on S (37% on S2); and the lowest mode of the waves that double the cell, at q = (0, 0, 3/2), is 61 cm⁻¹, moving the atoms mostly perpendicular to c, with 52% of its kinetic energy on S (29% on S2 and 23% on S1) and 44% on Sc. A mode can be low because its atoms are heavy, so these shares needn't show which atom is held most loosely.", "A separate calculation of its harmonic spectrum, by frozen waves, found no imaginary mode at its own wavevectors.", "The remaining notes are on the crystal's structure and ground state.", "Without a U, the gap in r²SCAN of a compound with moments on an open d shell can be several times too narrow."]}, "run_times": {"this_property": ["Drawing of randomly displaced supercells: 2 s on 4 vCPUs (Intel Xeon).", "r²SCAN single point, 37 runs (spin-polarised): from 38 s (140 atoms, 3 k-points) to 2.3 min (112 atoms, 6 k-points) on 16 vCPUs, summing to 41 min.", "r²SCAN single point, 9 runs (84 atoms, spin-polarised): from 71 s (6 k-points) to 4.0 min (2×2×2 k-mesh) on 4 vCPUs, summing to 20 min.", "r²SCAN single point, 4 runs (spin-polarised): from 5 s (112 atoms, 6 k-points) to 6 s (140 atoms, 2×2×2 k-mesh) on one H100 GPU, summing to 22 s.", "PBEsol+U single point, 2 runs (28 atoms, spin-polarised): 8 s (25 k-points) and 54 s (64 k-points) on 4 vCPUs.", "PBEsol+U relaxation (28 atoms, 25 k-points, spin-polarised, 5 steps): 43 s on 4 vCPUs (Intel Xeon Platinum 8488C).", "PBEsol+U single point with band energies, 2 runs (28 atoms, 64 k-points, spin-polarised): 29 s (bands at 9 k-points) and 36 s (bands at 26 k-points) on 4 vCPUs.", "PBEsol+U DFPT permittivity and Born charges with their ground state (28 atoms, 32 k-points, further k-points of its own for the field's response, spin-polarised): 2.5 min on 16 vCPUs (Intel Xeon).", "phono3py and FourPhonon, phonon Boltzmann transport with three-phonon scattering and randomly sampled four-phonon processes, after a fit of force constants to given forces (14 atoms, 729 three-phonon q-points): 6.0 min on 16 vCPUs (AMD EPYC).", "Together these used 15 vCPU-hours and 22 s of an H100."]}}